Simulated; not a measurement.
{"formula": "BaTe", "space_group": "Fm-3m", "property": "formation and cohesive energy", "units": {"formation energy": "eV per atom", "cohesive energy": "eV per atom"}, "notes": ["The measured volume is a single paper's, mostly at room temperature, and other papers' can differ from it by 1 or 2%.", "These energies are for 0 K, without zero-point motion, and without spin–orbit coupling unless their method names it.", "The starting structure is a measured one from the Crystallography Open Database, with 2 atoms in the primitive cell.", "A method without structure_from relaxed the crystal itself. Its time sums all of its runs on this crystal, with any search of magnetic orders. A method with structure_from starts from that ground state, whose runs its time leaves out, and so does one with relaxed_again_from, which then relaxes the crystal by its own method. Runs on elements and free atoms, which many crystals share, are mostly left out too. Machines differ, so like runs' times can differ severalfold. K-points are counted before symmetry."], "calculated": {"the local density approximation": [{"method": "LDA", "program": "our DFT code", "notes": ["Its PAW files were made for PBE, and in tests two programs' LDA formation energies typically differed by 0.01 eV per atom, and by 0.02 in oxides."], "values": {"formation energy": -1.814}, "volume_above_measured_percent": -5.1, "vCPU_hours": 0.0089, "longest_run": "Our DFT code, LDA relaxation (2 atoms, 5×5×5 k-mesh, 6 steps): 2 s on 4 vCPUs (AMD EPYC)"}], "GGAs": [{"method": "AM05", "program": "VASP 6.6.1", "values": {"formation energy": -1.775}, "volume_above_measured_percent": 0.0}, {"method": "BLYP", "program": "our DFT code", "values": {"formation energy": -1.938}, "volume_above_measured_percent": 9.6, "vCPU_hours": 0.0078, "longest_run": "Our DFT code, BLYP relaxation (2 atoms, 5×5×5 k-mesh, 5 steps): 2 s on 4 vCPUs (AMD EPYC)"}, {"method": "PBE", "program": "VASP 6.6.1", "values": {"formation energy": -1.817}, "volume_above_measured_percent": 3.5}, {"method": "PBE", "program": "our DFT code", "values": {"formation energy": -1.819}, "volume_above_measured_percent": 3.4, "vCPU_hours": 0.0089, "longest_run": "Our DFT code, PBE relaxation (2 atoms, 5×5×5 k-mesh, 4 steps): 2 s on 4 vCPUs (AMD EPYC)"}, {"method": "PBEsol", "program": "our DFT code", "values": {"formation energy": -1.793}, "volume_above_measured_percent": -1.9, "vCPU_hours": 0.0089, "longest_run": "Our DFT code, PBEsol relaxation (2 atoms, 5×5×5 k-mesh, 5 steps): 2 s on 4 vCPUs (AMD EPYC)"}, {"method": "PBEsol", "program": "VASP 6.6.1", "values": {"formation energy": -1.79}, "volume_above_measured_percent": -1.8}, {"method": "revPBE", "program": "our DFT code", "values": {"formation energy": -1.827}, "volume_above_measured_percent": 6.8, "vCPU_hours": 0.0078, "longest_run": "Our DFT code, revPBE relaxation (2 atoms, 5×5×5 k-mesh, 5 steps): 2 s on 4 vCPUs (AMD EPYC)"}, {"method": "RPBE", "program": "our DFT code", "values": {"formation energy": -1.816}, "volume_above_measured_percent": 8.0, "vCPU_hours": 0.0078, "longest_run": "Our DFT code, RPBE relaxation (2 atoms, 5×5×5 k-mesh, 5 steps): 2 s on 4 vCPUs (AMD EPYC)"}], "GGAs with dispersion forces": [{"method": "BEEF-vdW", "program": "VASP 6.6.1", "values": {"formation energy": -1.87}, "volume_above_measured_percent": 5.8}, {"method": "optB86b-vdW", "program": "VASP 6.6.1", "values": {"formation energy": -1.854}, "volume_above_measured_percent": 0.1}, {"method": "optB88-vdW", "program": "VASP 6.6.1", "values": {"formation energy": -1.905}, "volume_above_measured_percent": 1.5}, {"method": "PBE+D3", "program": "our DFT code", "values": {"formation energy": -1.809}, "volume_above_measured_percent": -0.8, "vCPU_hours": 0.01, "longest_run": "Our DFT code, PBE+D3 relaxation (2 atoms, 5×5×5 k-mesh, 4 steps): 2 s on 4 vCPUs (AMD EPYC)"}, {"method": "rev-vdW-DF2", "program": "VASP 6.6.1", "values": {"formation energy": -1.843}, "volume_above_measured_percent": 0.5}, {"method": "revPBE+D3", "program": "our DFT code", "values": {"formation energy": -1.787}, "volume_above_measured_percent": -1.2, "vCPU_hours": 0.01, "longest_run": "Our DFT code, revPBE+D3 relaxation (2 atoms, 5×5×5 k-mesh, 5 steps): 2 s on 4 vCPUs (AMD EPYC)"}, {"method": "rVV10", "program": "VASP 6.6.1", "values": {"formation energy": -1.823}, "volume_above_measured_percent": 3.3}, {"method": "vdW-DF-cx", "program": "VASP 6.6.1", "values": {"formation energy": -1.833}, "volume_above_measured_percent": -1.2}, {"method": "vdW-DF2", "program": "VASP 6.6.1", "values": {"formation energy": -1.934}, "volume_above_measured_percent": 10.0}, {"method": "vdW-DF3-opt2", "program": "VASP 6.6.1", "values": {"formation energy": -1.838}, "volume_above_measured_percent": -0.2}], "meta-GGAs": [{"method": "LAK", "program": "VASP 6.6.1", "values": {"formation energy": -2.003}, "volume_above_measured_percent": 7.4}, {"method": "MS2", "program": "VASP 6.6.1", "values": {"formation energy": -1.924}, "volume_above_measured_percent": 2.1}, {"method": "revTPSS", "program": "VASP 6.6.1", "notes": ["In our tests this functional took one or more elements, which it isn't run on, to energies that seem too low by over 0.1 eV per atom. A compound could do the same."], "values": {"formation energy": -1.907}, "volume_above_measured_percent": 2.2}, {"method": "r²SCAN", "program": "our DFT code", "values": {"formation energy": -2.121, "cohesive energy": 4.27}, "volume_above_measured_percent": 3.3, "vCPU_hours": 0.012, "longest_run": "Our DFT code, r²SCAN relaxation (2 atoms, 432 k-points, 3 steps): 3 s on 4 vCPUs (AMD EPYC)"}, {"method": "r²SCAN", "program": "VASP 6.6.1", "values": {"formation energy": -2.12, "cohesive energy": 4.27}, "volume_above_measured_percent": 3.4}, {"method": "r²SCAN", "program": "ABINIT 10.8.3", "values": {"formation energy": -2.097}, "volume_above_measured_percent": 4.2}, {"method": "r²SCAN+D3", "program": "our DFT code", "values": {"formation energy": -2.126}, "volume_above_measured_percent": 1.5, "vCPU_hours": 0.013, "longest_run": "Our DFT code, r²SCAN+D3 relaxation (2 atoms, 5×5×5 k-mesh, 4 steps): 3 s on 4 vCPUs (AMD EPYC)"}, {"method": "r²SCAN+D4", "program": "our DFT code", "values": {"formation energy": -2.121}, "volume_above_measured_percent": 2.2, "vCPU_hours": 0.011, "longest_run": "Our DFT code, r²SCAN+D4 relaxation (2 atoms, 432 k-points, 3 steps): 3 s on 4 vCPUs (AMD EPYC)"}, {"method": "r²SCAN+rVV10", "program": "our DFT code", "values": {"formation energy": -2.114, "cohesive energy": 4.48}, "volume_above_measured_percent": 1.3, "vCPU_hours": 0.047, "longest_run": "Our DFT code, r²SCAN+rVV10 relaxation (2 atoms, 432 k-points, 3 steps): 10 s on 4 vCPUs (Intel Xeon)"}, {"method": "r²SCAN-L", "program": "VASP 6.6.1", "notes": ["In our tests this functional took one or more elements, which it isn't run on, to energies that seem too low by over 0.1 eV per atom. A compound could do the same."], "values": {"formation energy": -2.044}, "volume_above_measured_percent": 2.0}, {"method": "SCAN", "program": "VASP 6.6.1", "values": {"formation energy": -2.043}, "volume_above_measured_percent": 3.1}, {"method": "r²SCAN+rVV10, corrected for spin–orbit coupling", "program": "our DFT code", "structure_from": "r²SCAN+rVV10", "spin_orbit_shift_from": {"formation energy": "r²SCAN+rVV10+SOC in our DFT code"}, "values": {"formation energy": -2.107}, "vCPU_hours": 0.05, "longest_run": "Our DFT code, r²SCAN+rVV10+SOC single point with band energies (2 atoms, 4×4×4 k-mesh, with a search for the band edges over many further k-points): 30 s on 4 vCPUs (Intel Xeon)"}, {"method": "r²SCAN, corrected for spin–orbit coupling", "program": "our DFT code", "structure_from": "r²SCAN", "spin_orbit_shift_from": {"formation energy": "r²SCAN+SOC in our DFT code"}, "values": {"formation energy": -2.115}, "vCPU_hours": 0.01, "longest_run": "Our DFT code, r²SCAN+SOC single point with band energies (2 atoms, 4×4×4 k-mesh, with a search for the band edges over many further k-points): 6 s on 4 vCPUs (AMD EPYC)"}], "hybrid functionals": [{"method": "B3LYP", "program": "our DFT code", "values": {"formation energy": -2.147}, "volume_above_measured_percent": 7.6, "vCPU_hours": 0.13, "longest_run": "Our DFT code, B3LYP relaxation (2 atoms, 4×4×4 k-mesh, 3 steps): 14 s on 16 vCPUs (Intel Xeon)"}, {"method": "HSE06", "program": "our DFT code", "values": {"formation energy": -2.051}, "volume_above_measured_percent": 2.7, "vCPU_hours": 0.13, "longest_run": "Our DFT code, HSE06 relaxation (2 atoms, 4×4×4 k-mesh, 3 steps): 13 s on 16 vCPUs (Intel Xeon)"}, {"method": "HSE06", "program": "VASP 6.6.1", "values": {"formation energy": -2.047}, "volume_above_measured_percent": 2.3}, {"method": "HSE06+D3", "program": "our DFT code", "values": {"formation energy": -2.082}, "volume_above_measured_percent": -3.3, "vCPU_hours": 0.13, "longest_run": "Our DFT code, HSE06+D3 relaxation (2 atoms, 4×4×4 k-mesh, 4 steps): 13 s on 16 vCPUs (Intel Xeon)"}, {"method": "HSEsol", "program": "our DFT code", "values": {"formation energy": -2.047}, "volume_above_measured_percent": -0.9, "vCPU_hours": 0.11, "longest_run": "Our DFT code, HSEsol relaxation (2 atoms, 4×4×4 k-mesh, 3 steps): 15 s on 16 vCPUs (Intel Xeon)"}, {"method": "PBE0", "program": "our DFT code", "values": {"formation energy": -2.087}, "volume_above_measured_percent": 2.6, "vCPU_hours": 0.11, "longest_run": "Our DFT code, PBE0 relaxation (2 atoms, 4×4×4 k-mesh, 3 steps): 14 s on 16 vCPUs (Intel Xeon)"}, {"method": "r²SCAN0", "program": "our DFT code", "values": {"formation energy": -2.27}, "volume_above_measured_percent": 2.8, "vCPU_hours": 0.093, "longest_run": "Our DFT code, r²SCAN0 relaxation (2 atoms, 4×4×4 k-mesh, 3 steps): 12 s on 16 vCPUs (Intel Xeon)"}, {"method": "r²SCANh", "program": "our DFT code", "values": {"formation energy": -2.185}, "volume_above_measured_percent": 3.2, "vCPU_hours": 0.21, "longest_run": "Our DFT code, r²SCANh relaxation (2 atoms, 4×4×4 k-mesh, 3 steps): 38 s on 16 vCPUs (AMD EPYC)"}, {"method": "HSE06, corrected for spin–orbit coupling", "program": "our DFT code", "structure_from": "HSE06", "spin_orbit_shift_from": {"formation energy": "r²SCAN+SOC in our DFT code"}, "values": {"formation energy": -2.044}, "vCPU_hours": 0.073, "longest_run": "Our DFT code, HSE06+SOC single point (2 atoms, 4×4×4 k-mesh): 14 s on 16 vCPUs (AMD EPYC)"}]}, "without_a_value": [{"methods": ["OFR2 in VASP"], "why": "Our set-up doesn't run it."}]}